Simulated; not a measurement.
{"material": "amorphous Si₄₅Al₂₃Zn₂₁Ba₁₁ oxide", "family": "silicate glasses and oxynitrides", "design": {"base": "Si", "second": "Al", "second_percent": 23, "third": "Zn", "third_percent": 21, "fourth": "Ba", "fourth_percent": 11, "nitrogen": 0}, "nominal_atomic_percent": {"Al": 8.97, "Ba": 4.29, "O": 61.01, "Si": 17.54, "Zn": 8.19}, "method": "The learned potential PET-MAD-S 1.6 cooled 6 melts of about 100 atoms (starting temperature 3700 to 4400 K) at 81 to 96 K/ps, with its pressure corrected to DFT's, to 45% of their starting temperature, and then to 300 K in a few ps. r²SCAN+rVV10 then relaxed each glass's atoms and volume at 0 K. Springs kept the hot anions from pairing. So fast a quench leaves more disorder than a real glass has, and the composition may really crystallise or unmix. VASP then calculated the cells in r²SCAN+rVV10 at one k-point, without spin. A cell counts as relaxed if no force is over 0.15 eV/Å. A learned potential proposes how the ions follow a strain or a field, and directions in which it slides are pinned. That can leave one cell's modulus a fifth too high. The moduli are Voigt's averages, an upper bound. Neighbours are counted within 1.32 times the cation's usual distance to its three nearest anions, and their means are over the cations. The mean bond length averages each kind of bond's median. The formation energy is from the elements' crystals and molecules, whose runs had their own cutoff and k-meshes, with no correction. The electrons' responses are plain r²SCAN's. The spectrum is of independent electrons on a finer mesh, with the empty bands raised by HSE06's shift. Tauc's line is fitted where α is 30,000 to 200,000 per cm, and no gap is given where it ends well below the cells' lowest transitions. The index is at 633 nm, from ε∞ in a finite field, with that spectrum's dispersion.", "check_against_measurements": {"summary": "Against measurements on dense films and bulk glasses of oxides and oxynitrides, this method's mean error, and its root-mean-square error in a change, were: density 1% low and 5% (45 cases); Young's modulus 18% low and 21% (29 cases); index 1% high and 3% (34 cases); dielectric constant κ 3% low and 37% (76 cases); Tauc gap 13% low and 23% (31 cases, and 1 with no value). Over amorphous materials of all sorts, they were 1% high and 2% for 50 bond lengths, and 1% high and 13% for 53 coordination numbers. No formation energy or thermal conductivity was compared.", "properties": {"density": {"bar": "met", "least_change_taken_as_resolved": "12%"}, "Young's modulus": {"bar": "missed, with an error in a change of 21% (23% among films), against a bar of 11% and 64% for predicting no change", "least_change_taken_as_resolved": "26%"}, "refractive index": {"bar": "missed, with an error in a change of 4.1% among films, against a bar of 3.5% and 19% for predicting no change", "least_change_taken_as_resolved": "7%"}, "dielectric constant κ": {"bar": "missed, with an error in a change of 37% (45% among films), against a bar of 15% and 90% for predicting no change", "least_change_taken_as_resolved": "57%"}, "Tauc gap": {"bar": "missed, with an error in a change of 23%, against a bar of 9% and 39% for predicting no change", "least_change_taken_as_resolved": "26%"}, "mean bond length": {"bar": "missed, with an error in a change of 2.7% among films, against a bar of 2% and 22% for predicting no change", "least_change_taken_as_resolved": "4%"}, "mean coordination number": {"bar": "missed, with an error in a change of 13% (15% among films), against a bar of 10% and 69% for predicting no change", "least_change_taken_as_resolved": "17%"}}}, "density_g_per_cm3": {"mean": 3.354, "standard_error": 0.054, "cells": 6}, "youngs_modulus_gpa": {"mean": 71.77, "standard_error": 3.127, "cells": 6}, "refractive_index": {"mean": 1.62, "standard_error": 0.011, "cells": 4}, "static_dielectric_constant": {"mean": 7.413, "standard_error": 0.241, "cells": 4}, "tauc_gap_ev": {"mean": 5.137, "standard_error": 0.041, "cells": 4}, "mean_coordination": {"mean": 4.472, "standard_error": 0.023, "cells": 6}, "mean_bond_length_angstrom": {"mean": 1.961, "standard_error": 0.011, "cells": 6}, "formation_energy_ev_per_atom": {"mean": -2.86, "standard_error": 0.006, "cells": 6}, "reuss_lower_bound_on_youngs_modulus_gpa": 65.276, "neighbours": {"Al": {"O": {"number": 4.13, "median_distance_angstrom": 1.761}}, "Ba": {"O": {"number": 7.92, "median_distance_angstrom": 2.879}}, "O": {"Al": {"number": 0.611, "median_distance_angstrom": 1.761}, "Ba": {"number": 0.542, "median_distance_angstrom": 2.879}, "Si": {"number": 1.151, "median_distance_angstrom": 1.627}, "Zn": {"number": 0.551, "median_distance_angstrom": 1.976}}, "Si": {"O": {"number": 4.0, "median_distance_angstrom": 1.627}}, "Zn": {"O": {"number": 4.102, "median_distance_angstrom": 1.976}}}, "spectrum": {"note": "Near and below the gap it includes the defect states that so fast a quench leaves.", "photon_energy_ev": [4.1, 4.6, 5.1, 5.6, 6.1, 6.6, 7.1, 7.6, 8.1], "epsilon_2": [0.0, 0.004, 0.017, 0.068, 0.149, 0.286, 0.432, 0.614, 0.795]}, "notes_on_the_results": {"remarks": ["HSE06's highest filled and lowest empty levels at Γ, which may be a defect's, lie 5.12, 4.46, 5.03, 4.22 eV apart in the cells. It puts the six levels on each side of the gap 1.25 eV further apart, on average, than r²SCAN does.", "Tauc's line is fitted to the cells' mean r²SCAN spectrum of independent electrons, raised by that much, where α is 30,000 to 200,000 cm⁻¹. α first reaches 10,000 cm⁻¹ at 5.60 eV and 100,000 cm⁻¹ at 7.30 eV.", "The cells' own indices are 1.587, 1.625, 1.624, 1.642, and those cells' mean density is 3.383 g/cm³."]}, "run_times": ["melt and quench on the learned potential PET-MAD-S 1.6 (with VASP's single points, to correct its pressure), 6 runs (97 to 103 atoms): 3,583 to 6,607 s each on 4 vCPUs (AMD EPYC, Intel Xeon).", "r²SCAN+rVV10 relaxation in VASP, 6 runs (97 to 103 atoms): 527 to 1,697 s each on 16 vCPUs (AMD EPYC, Intel Xeon).", "r²SCAN response to a field in VASP, 4 runs (97 to 103 atoms): 753 to 1,812 s each on 16 vCPUs (AMD EPYC, Intel Xeon).", "r²SCAN+rVV10 force constants in VASP, 4 runs (97 to 103 atoms): 1,330 to 2,499 s each on 16 vCPUs (AMD EPYC).", "r²SCAN+rVV10 elastic constants in VASP, 6 runs (97 to 103 atoms): 1,496 to 2,224 s each on 16 vCPUs (AMD EPYC, Intel Xeon).", "HSE06 levels in VASP, 4 runs (97 to 103 atoms): 154 to 306 s each on 16 vCPUs (AMD EPYC, Intel Xeon).", "r²SCAN optical spectrum in VASP, 4 runs (97 to 103 atoms): 611 to 901 s each on 16 vCPUs (AMD EPYC, Intel Xeon).", "r²SCAN response to a field in VASP (again, by damped steps, as the Born charges had missed their sum rule) (100 atoms): 1,555 s on 16 vCPUs (Intel Xeon)."]}